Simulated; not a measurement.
{"formula": "Li5CrBr2Cl6", "space_group": "Cmmm", "property": "refractive index and optical absorption", "method": {"name": "r²SCAN+U by independent particles, moved to HSE06's gap, without excitons, local fields, phonons or spin–orbit coupling", "program": "dft", "known_error": "We have no test on magnets, and in our tests on 54 other crystals with direct gaps over 1.2 eV, it missed the refractive index measured below the gap by 3% on average."}, "notes": ["In a magnet one shift for all transitions is crude, and those within an ion's own shell, which colour many such crystals, are missing.", "The onsets share the error of HSE06's gap. In our tests on 44 magnetic insulators of 3d metals, HSE06 missed the measured gap, mostly an edge of absorption, by 0.7 eV on average, and was usually too wide.", "Coordinates of k are in the reciprocal axes of the conventional cell.", "The remaining notes are on the crystal's structure and ground state.", "In our tests on five chlorides and bromides, the gap in r²SCAN with a U was up to 1.5 eV too narrow.", "r²SCAN+U can choose the wrong magnetic order, or give one to a crystal that really has none."], "caution": "The crystal's structure or ground state is in some doubt; see the notes after the results.", "values": {"refractive_index_at_long_wavelengths": 1.8, "electronic_permittivity": 3.25, "refractive_index_at_589_nm": 1.85, "refractive_index_at_589_nm_by_polarisation": {"along a": 1.82, "along b": 1.89, "along c": 1.83}, "birefringence_at_long_wavelengths": 0.055, "birefringence_at_589_nm": 0.073, "abbe_number": 25, "onset_of_direct_absorption_at_1_per_μm_eV": 3.87, "onset_above_band_gap_eV": 0.3, "onset_of_direct_absorption_at_10_per_μm_eV": 4.05, "direct_absorption_at_589_nm_per_μm": 0, "efficiency_of_an_ideal_solar_cell_0.5_μm_thick_by_direct_absorption_percent": 0.2}, "structure": {"cell": {"a": 7.479, "b": 10.196, "c": 7.362}, "sites": [["Li", "2a", 0, 0, 0], ["Li", "8m", 0.25, 0.25, 0.2236], ["Cr", "2d", 0, 0, 0.5], ["Br", "4j", 0, 0.2462, 0.5], ["Cl", "4i", 0, 0.249, 0], ["Cl", "8o", 0.2215, 0, 0.2684]], "relaxed_in": "r²SCAN+U (U = 1 eV on Cr)", "starting_structure": "a calculated one, made by putting other elements into a structure from the Materials Project or the Crystallography Open Database and relaxing it with the learned potential PET-OMat"}, "ground_state": {"method": "r²SCAN+U", "program": "dft", "energy_above_hull_meV_per_atom": 12, "magnetic_order": "ferromagnetic", "kind_of_order_is_decided_in_this_method": false}, "notes_on_the_results": {"notes": ["Every transition is moved up by 1.02 eV, which makes the least direct gap 3.57 eV, as in HSE06. That is also its band gap.", "The transition across r²SCAN+U's least direct gap, at the zone-boundary point k = (0, 1, 0), is forbidden or nearly so: its Kane energy 2|p|²/m is under 0.01 eV. The first transition at that point whose mean Kane energy is 1 eV or more lies 2.50 eV higher.", "Direct absorption that is under 1 per μm, but can still matter in a thick piece, begins at the least direct gap of 3.57 eV.", "Some polarisation reaches 1 per μm at 3.83 eV, and at 4.04 eV all of them do, a spread of 0.21 eV. By axis, it is first reached at 4.04 eV along a, 3.93 eV along b and 3.83 eV along c.", "Up to 11 eV, the mean ε₂, smoothed by 0.1 eV, has peaks of 1.5 at 4.1 eV, 2.0 at 6.2 eV, 0.60 at 7.6 eV and 5.0 at 10.7 eV.", "The remaining notes are on the crystal's structure and ground state.", "The magnetic order is undecided, since the lowest states are too close to rank with confidence."]}, "run_times": {"this_property": ["HSE06 single point with band energies (14 atoms, 36 k-points, bands at 4 k-points, spin-polarised): 41 s on 16 vCPUs (Intel Xeon).", "r²SCAN+U single point with independent-particle optics (14 atoms, 144 k-points, 36-point k-mesh for the optics, 104 bands, k·p interpolation between the k-points, spin-polarised): 35 s on 16 vCPUs (Intel Xeon).", "r²SCAN+U single point with independent-particle optics (14 atoms, 144 k-points, 1 k-point for the optics, 31 empty bands, spin-polarised): 22 s on 16 vCPUs (Intel Xeon).", "Together these used 26 vCPU-minutes."]}}